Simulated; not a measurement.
{"formula": "Ba2FeGe2O7", "space_group": "P-42_1m", "property": "surface energy and band edges", "of": {"face": "(1 0 0)", "termination": "O, with Ba at 1.24 Å beneath it as cut"}, "method": {"name": "r²SCAN+U (U = 2.5 eV on Fe) on a slab", "program": "dft"}, "notes": ["Those differ slightly, which adds to the error of any difference between the runs, and can by itself fail a check.", "The cut isn't flat, but goes round some atoms.", "The cut breaks 12.8 Ba–O (2.70 to 2.76 Å) and 4.3 Fe–O (2.00 Å) bonds per nm², for the two new faces together.", "The slab is bare and stoichiometric. A learned potential (PET-OMat) chose its cut and starting positions, from which r²SCAN+U relaxed it, with its middle held.", "The remaining notes are on the crystal's structure and ground state.", "In our tests on oxides, the gap in r²SCAN with a U missed measured ones by 0.5 eV on average, and was about as often too wide as too narrow.", "r²SCAN+U can choose the wrong magnetic order, or give one to a crystal that really has none."], "caution": "Some of these results are doubtful; see the notes after them.", "values": {"surface_energy_J_per_m2": null, "ionisation_energy_eV": null, "electron_affinity_eV": null}, "structure": {"cell": {"a": 8.516, "c": 5.493}, "sites": [["Ba", "4e", 0.1662, 0.6662, 0.4921], ["Fe", "2a", 0, 0, 0], ["Ge", "4e", 0.3615, 0.8615, 0.0351], ["O", "2c", 0, 0.5, 0.8419], ["O", "4e", 0.3642, 0.8642, 0.7209], ["O", "8f", 0.0793, 0.1879, 0.8187]], "relaxed_in": "r²SCAN+U (U = 2.5 eV on Fe)", "starting_structure": "a calculated one from the Materials Project", "slab": {"atoms": 72, "thickness_A": 25.5, "surface_cell": {"a": 5.49, "b": 8.52, "gamma": 90.0}}}, "ground_state": {"method": "r²SCAN+U", "program": "dft", "energy_above_hull_meV_per_atom": 0, "magnetic_order": "antiferromagnetic"}, "notes_on_the_results": {"notes": ["More than 3.5 Å below the face, neighbouring atoms move 0.5 Å against each other as the slab relaxes, so it may no longer be a piece of this crystal. So its figures are unreliable, and none is given as a value.", "In the slab's middle, the orbitals that have a U started from the crystal's own filling. Near its faces they went on from a thinner slab's, which had started from that too. The free atoms were slightly shaken. Some or all of the outer Fe ions ended in another filling than the crystal's. The outer ions' other fillings weren't searched, and one may lie lower.", "The remaining notes are on the crystal's structure and ground state.", "The lowest calculated mixture of competing phases rests on the fitted energy of Fe, with which that metal's compounds are usually off by 0.1 eV for each of its atoms, and seldom by over 0.3. Alloys and other metal-rich compounds of Fe are left out in r²SCAN+U, and one of them might lower the mixture."], "on_the_method": {"known_error": "None applies, since it gives no value."}}, "run_times": {"this_property": ["The learned potential PET-OMat, first guess at the structure, which DFT may not use (24 atoms): 13 s on 4 vCPUs (AMD EPYC).", "The learned potential PET-OMat, screening and relaxations of candidate slabs, 4 runs: from 3.6 min (at most 200 atoms, 1 face) to 8.4 min (at most 96 atoms, 11 faces) on 16 vCPUs, summing to 23 min.", "r²SCAN+U relaxation in a fixed cell, 2 runs (spin-polarised, cell with vacuum, 7 steps): 14 min (48 atoms, 6 k-points) and 34 min (72 atoms, 4 k-points) on 16 vCPUs (AMD EPYC).", "r²SCAN+U relaxation in a fixed cell (48 atoms, 6 k-points, spin-polarised, cell with vacuum, 8 steps): 25 min on 32 vCPUs (AMD EPYC).", "r²SCAN+U single point, 3 runs (24 atoms, spin-polarised): from 49 s to 1.7 min (both of those: 36 k-points) on 4 vCPUs (AMD EPYC), summing to 3.3 min.", "r²SCAN+U single point, 11 runs (spin-polarised, cell with vacuum): from 39 s (48 atoms, 3 k-points) to 4.4 min (120 atoms, 6 k-points) on 16 vCPUs (AMD EPYC), summing to 19 min.", "r²SCAN+U relaxation in a fixed cell, 8 runs (spin-polarised): from 53 s (24 atoms, 32 k-points, 5 steps) to 8.6 min (120 atoms, 4 k-points, cell with vacuum, 6 steps) on 16 vCPUs (AMD EPYC), summing to 33 min.", "r²SCAN+U single point with band energies, 4 runs (spin-polarised, cell with vacuum): from 5.3 min (72 atoms, 8 k-points, bands at 22 k-points) to 11 min (120 atoms, 6 k-points, bands at 17 k-points) on 16 vCPUs (AMD EPYC), summing to 29 min.", "r²SCAN+U single point with band energies (24 atoms, 16 k-points, bands at 1 k-point, spin-polarised): 36 s on 4 vCPUs (AMD EPYC).", "HSE06 single point (24 atoms, 16 k-points, spin-polarised): 49 s on 16 vCPUs (Intel Xeon).", "HSE06 single point (72 atoms, 4 k-points, spin-polarised, cell with vacuum): 1.9 h on 32 vCPUs (AMD EPYC).", "HSE06 single point, 2 runs (48 atoms, spin-polarised, cell with vacuum): 47 min (3 k-points) and 5.3 h (6 k-points) on 16 vCPUs (AMD EPYC).", "r²SCAN+U single point, with its SCF unconverged (72 atoms, 8 k-points, spin-polarised, cell with vacuum): 27 min on 16 vCPUs (AMD EPYC).", "r²SCAN+U single point (72 atoms, 8 k-points, spin-polarised, cell with vacuum): 63 min on 32 vCPUs (Intel Xeon).", "r²SCAN+U relaxation in a fixed cell, with its SCF unconverged (48 atoms, 6 k-points, spin-polarised, cell with vacuum): 13 min on 16 vCPUs (AMD EPYC).", "Together these used 256 vCPU-hours.", "These runs were for 4 cuts of its faces together."]}}